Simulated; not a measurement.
{"formula": "TaVPd", "space_group": "P4/nmm", "property": "plasma frequency and Fermi velocity", "method": {"name": "r²SCAN", "program": "The DFT code and BoltzTraP2 26.3.1", "known_error": "In our tests on 28 metals, its plasma frequencies missed the measured ones by 13% in the median and were mostly too high, most of all in the magnets Fe and FeSn, at 1.7 and 2.6 times the measured."}, "notes": ["BoltzTraP2 interpolated the bands from 216 irreducible k-points. The sums over the Fermi surface are at 300 K, without spin–orbit coupling. The plasma frequency is Drude's, unscreened. All electrons are taken to have one mean free path λ, which isn't calculated. Correlations that make electrons heavier are left out."], "structure": {"origin_choice": 2, "cell": {"a": 3.152, "c": 9.312}, "sites": [["Ta", "2c", 0.25, 0.25, 0.2463], ["V", "2c", 0.25, 0.25, 0.9256], ["Pd", "2c", 0.25, 0.25, 0.5936]], "relaxed_in": "r²SCAN", "starting_structure": "a calculated one from the Alexandria database"}, "values": {"plasma_frequency_eV": 4.59, "rms_fermi_velocity_1e5_m_per_s": 3.75, "resistivity_times_mean_free_path_1e-16_ohm_m2": 9.56, "lowest_plasma_frequency_eV": 3.42, "highest_plasma_frequency_eV": 5.07, "resistivity_times_mean_free_path_along_best_axis_1e-16_ohm_m2": 8.07, "resistivity_times_mean_free_path_along_worst_axis_1e-16_ohm_m2": 15.2}, "ground_state": {"method": "r²SCAN", "program": "dft", "energy_above_hull_meV_per_atom": 49, "magnetic_order": "none"}, "notes_on_the_results": {"notes": ["The plasma frequency is 5.07 eV in the ab plane and 3.42 along c, with a root mean square of 4.59. On their own k-mesh, these sums have 0.88 states per eV and atom at the Fermi level.", "The resistivity times λ is 8.07 × 10⁻¹⁶ Ω m² in the ab plane and 15.2 along c, with a harmonic mean of 9.56."]}, "run_times": {"this_property": ["r²SCAN single point with band energies, 3 runs (6 atoms, 486 k-points): from 11 s (bands at 90 k-points) to 23 s (bands at 320 k-points) on 4 vCPUs (AMD EPYC), summing to 49 s.", "BoltzTraP2, band interpolation and Boltzmann transport, 2 runs (6 atoms, 5 bands): 5 s (90 irreducible k-points) and 5 s (216 irreducible k-points) on 4 vCPUs (AMD EPYC).", "Together these used 3.9 vCPU-minutes."]}}